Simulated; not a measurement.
{"material": "amorphous SiO₂/largely crystalline HfO₂ with an oxide layer of 75% Al and 25% Ti", "family": "dipole layers between amorphous silica and largely crystalline hafnia", "design": {"dopant": "Al", "codopant": "Ti", "share": 25}, "added_cations_1e14_per_cm2": {"Al": 5.44, "Ti": 1.81}, "method": "Learned potentials made this structure. NEP89 quenched the two films, and PET-MAD relaxed them, and then, with every mass set to 25 u, melted the middle of the stack at 5000 K, held it at 3200 K for 4.5 ps, cooled it to 1400 K in 9 ps and then to 100 K, and relaxed it. r²SCAN at 500 eV (PAW, Γ point, dipole correction) then relaxed it for up to 12 steps, towards 0.12 eV/Å. Atoms tagged 0 stayed where the potentials put them, and those tagged 2 moved as one body. The undoped stacks' and crystalline oxides' values were calculated beforehand in the DFT code, with the same PAW files. A threshold shift is the vacuum step of a blank, which is the same stack with a layer of HfO₂, less this stack's.", "check_against_measurements": "This method missed its check: for six elements, differences between mean shifts were 0.32 V off, where 0.25 was allowed and predicting no change gives 0.44. That supports a large change's direction, and not its size. The other quantities are unchecked. Measured with Al alone, in other stacks: +40 mV for each 10¹⁴/cm² (Suarez-Segovia et al., IEEE Electron Device Letters), and +0.12 V for 0.56 nm of its oxide (Zheng et al., IEEE Transactions on Electron Devices, 2022). Measured with Ti alone, in other stacks: about +0.25 V for 1 nm of its oxide (Maeng et al., Applied Physics Letters 96, 082905, 2010).", "limits": "There is no silicon channel, gate metal or fixed charge, and the layer was put at the interface by hand. The potentials have no explicit long-range electrostatics. PET-MAD's energies favour large dipoles more than r²SCAN's do, so it probably exaggerates differences between layers. The slab's free faces can set its gap. The melt's height is fixed by an assumed volume for each oxide, which the added thickness mostly repeats.", "note": "This is one small glass. Its step scatters from glass to glass by 0.6 to 1.2 V, depending on the layer, so only the mean of many is a prediction. A state's shares are as the DFT code divides it among the atoms, and another division would give other shares.", "zero_of_the_shifts": "The blank only adds HfO₂ to HfO₂, which should shift nothing, yet its vacuum step lies 0.26 ± 0.05 V from that of the stack with no layer, for an unknown cause. So the zero of these shifts is unsure by about that much, and those from the blank were mostly more negative than the measured ones.", "threshold_shift_of_all_cells_V": {"mean": 0.167, "standard_error": 0.069, "cells": 128, "mean_from_the_stack_with_no_layer": 0.431}, "r2SCAN": {"vacuum_step_hafnia_less_silica_eV": -2.353, "slab_gap_eV": 3.22, "highest_filled_state_shares": {"O": 0.96, "Si": 0.03, "Hf": 0.01, "Ti": 0.0, "Al": 0.01}, "lowest_empty_state_shares": {"O": 0.23, "Si": 0.01, "Hf": 0.02, "Ti": 0.73, "Al": 0.01}, "threshold_shift_V": 0.409, "largest_force_left_eV_per_angstrom": 0.36, "dopants": {"Al": {"effective_coordination_number": 4.1, "oxygen_bond_angstrom": 1.79, "share_of_its_oxygens_on_Si": 0.46, "share_of_its_oxygens_on_Hf": 0.58}, "Ti": {"effective_coordination_number": 3.81, "oxygen_bond_angstrom": 1.833, "share_of_its_oxygens_on_Si": 0.43, "share_of_its_oxygens_on_Hf": 0.43}}, "Si_O_Si_bridges": 39, "oxygens_on_one_Si": 18, "O_O_bonds": 0}, "structure_from_the_learned_potentials": {"cell_angstrom": [10.5, 10.5, 29.0], "elements": "O O O O O Si Si O Si Si Si Si O O O O O O Si O O O Si O Si Si O Si Si O O O O O O Si O O O O Si O O O O Si Si Si O O O Si Si Si O O O O O O O Si O O O Si O O Si Si O O Hf Hf O Hf Hf O Hf O O O O O Hf O O O O Hf O O Hf Hf Hf Hf Hf O Hf O O Hf Hf O O O O O O O O Hf O O Hf O Hf O O O O O Hf O O Hf O O O O O Hf O O O O Hf O Hf O O O Hf O Ti O O O Ti Al Al O Al O O O Al O O Al O Al O O O", "tags": "111000101010110100111100010011000101110011101011010100111101110001110000212121122211121111122121111122212111222222222221211111122122211121121222111111111111111111111", "positions_angstrom": [[6.908, 0.638, 9.432], [1.098, 7.95, 9.715], [10.259, 7.478, 13.332], [3.056, 2.138, 5.48], [9.836, 2.84, 7.772], [6.588, 8.017, 8.729], [9.254, 6.572, 12.423], [6.633, 6.939, 7.525], [2.685, 8.206, 9.509], [5.746, 5.693, 7.037], [9.74, 4.372, 14.351], [9.728, 3.36, 6.218], [8.803, 10.065, 10.793], [9.407, 2.816, 14.568], [7.892, 8.933, 8.574], [2.2, 0.889, 11.592], [4.562, 0.267, 6.647], [6.863, 2.815, 7.712], [6.445, 6.768, 11.684], [1.657, 5.696, 11.047], [9.148, 5.067, 13.024], [6.45, 7.371, 10.18], [1.737, 2.535, 6.313], [1.404, 1.349, 7.389], [3.181, 6.99, 6.892], [0.604, 6.432, 10.101], [0.522, 5.616, 8.721], [4.098, 9.515, 7.513], [8.597, 0.492, 12.116], [3.682, 3.037, 12.05], [2.936, 9.624, 8.665], [5.341, 8.984, 8.403], [10.031, 4.957, 6.343], [1.007, 3.21, 11.915], [1.696, 6.51, 6.491], [0.803, 1.717, 11.445], [3.33, 7.967, 10.986], [2.505, 5.806, 15.991], [3.284, 7.019, 8.527], [5.412, 4.876, 8.398], [3.623, 1.357, 12.222], [0.432, 1.669, 9.887], [6.259, 5.175, 11.64], [1.871, 3.975, 7.082], [7.439, 1.6, 11.756], [6.883, 3.196, 6.118], [2.896, 7.211, 15.181], [5.321, 3.252, 15.412], [3.531, 8.483, 6.391], [1.752, 8.228, 15.734], [0.426, 2.668, 5.357], [3.672, 7.089, 12.313], [5.512, 3.273, 8.512], [0.095, 1.511, 8.345], [9.686, 6.53, 10.862], [7.786, 7.239, 12.457], [3.69, 5.402, 12.404], [10.476, 10.13, 14.576], [6.562, 4.777, 5.988], [4.922, 0.786, 11.408], [8.092, 10.234, 13.458], [8.312, 10.3, 9.255], [9.449, 0.382, 8.247], [4.343, 6.039, 6.312], [8.344, 2.953, 5.51], [6.233, 1.422, 10.677], [5.665, 2.83, 10.064], [5.232, 7.434, 12.547], [0.892, 5.282, 7.183], [4.426, 1.811, 6.27], [4.299, 2.592, 7.694], [5.72, 2.302, 5.422], [7.433, 1.904, 23.213], [0.517, 3.234, 19.476], [2.18, 0.76, 23.632], [0.216, 8.11, 19.379], [3.932, 1.911, 23.212], [5.576, 9.548, 20.085], [1.839, 3.91, 15.826], [2.177, 6.014, 23.64], [0.429, 3.164, 21.633], [9.18, 8.454, 23.581], [5.704, 4.505, 16.316], [2.088, 7.237, 19.655], [1.877, 0.38, 18.311], [5.684, 0.76, 23.635], [1.32, 1.842, 15.502], [5.787, 6.982, 19.684], [2.229, 1.939, 19.561], [5.532, 0.434, 17.445], [9.291, 4.136, 20.027], [0.427, 5.689, 21.825], [3.927, 7.164, 23.21], [2.207, 5.771, 18.274], [9.18, 9.822, 22.103], [3.95, 2.995, 19.574], [7.197, 8.404, 19.537], [5.803, 4.128, 19.858], [5.611, 5.408, 18.099], [3.972, 6.722, 18.04], [9.177, 6.012, 23.643], [0.429, 1.907, 23.213], [5.681, 9.825, 22.107], [0.15, 1.594, 18.355], [5.679, 6.016, 23.639], [6.776, 7.067, 17.195], [8.865, 0.653, 16.211], [2.425, 9.716, 19.806], [7.432, 0.439, 21.815], [5.679, 3.202, 23.587], [9.181, 3.199, 23.595], [2.179, 9.828, 22.103], [2.176, 8.455, 23.576], [0.429, 8.415, 21.623], [7.43, 7.161, 23.212], [0.429, 0.442, 21.817], [9.179, 4.571, 22.12], [7.439, 3.162, 21.634], [5.676, 8.456, 23.582], [3.619, 0.848, 13.743], [3.93, 8.416, 21.624], [9.314, 5.227, 15.683], [8.753, 6.247, 17.285], [7.258, 9.866, 18.05], [7.913, 1.994, 18.919], [8.945, 0.472, 18.347], [4.966, 1.5, 18.931], [7.434, 8.411, 21.625], [3.929, 5.688, 21.827], [3.302, 0.574, 16.851], [3.933, 0.442, 21.819], [5.68, 4.576, 22.117], [2.182, 3.201, 23.587], [3.772, 4.244, 18.066], [1.019, 4.056, 17.634], [2.088, 4.498, 19.989], [0.428, 7.163, 23.209], [4.7, 9.076, 17.707], [4.043, 8.2, 19.503], [9.178, 0.755, 23.633], [9.121, 9.684, 19.978], [7.432, 5.688, 21.826], [2.177, 4.574, 22.116], [3.932, 3.164, 21.63], [0.151, 8.404, 14.844], [6.377, 9.511, 15.658], [8.845, 7.268, 19.155], [0.897, 4.498, 14.236], [8.098, 9.744, 15.22], [2.268, 4.356, 11.941], [5.081, 4.215, 12.451], [5.69, 3.49, 13.878], [5.562, 8.131, 16.453], [0.304, 6.602, 17.903], [4.439, 7.46, 15.384], [10.079, 1.125, 12.361], [3.027, 1.303, 15.279], [5.767, 1.815, 16.028], [3.612, 3.035, 15.404], [10.16, 1.335, 15.059], [7.651, 4.845, 18.226], [7.613, 3.581, 19.603], [9.028, 8.183, 15.812], [0.329, 9.571, 18.017], [2.67, 7.364, 13.558]]}, "structure_after_r2SCAN": {"cell_angstrom": [10.5, 10.5, 29.0], "elements": "O O O O O Si Si O Si Si Si Si O O O O O O Si O O O Si O Si Si O Si Si O O O O O O Si O O O O Si O O O O Si Si Si O O O Si Si Si O O O O O O O Si O O O Si O O Si Si O O Hf Hf O Hf Hf O Hf O O O O O Hf O O O O Hf O O Hf Hf Hf Hf Hf O Hf O O Hf Hf O O O O O O O O Hf O O Hf O Hf O O O O O Hf O O Hf O O O O O Hf O O O O Hf O Hf O O O Hf O Ti O O O Ti Al Al O Al O O O Al O O Al O Al O O O", "tags": "111000101010110100111100010011000101110011101011010100111101110001110000212121122211121111122121111122212111222222222221211111122122211121121222111111111111111111111", "positions_angstrom": [[6.93, 0.634, 9.492], [1.1, 8.005, 9.646], [10.46, 7.934, 13.106], [3.056, 2.138, 5.48], [9.836, 2.84, 7.772], [6.588, 8.017, 8.729], [9.409, 6.931, 12.372], [6.633, 6.939, 7.525], [2.687, 8.228, 9.48], [5.746, 5.693, 7.037], [10.329, 4.758, 14.259], [9.728, 3.36, 6.218], [8.881, 10.132, 10.814], [9.973, 3.226, 14.514], [7.892, 8.933, 8.574], [2.307, 1.069, 11.749], [4.562, 0.267, 6.647], [6.863, 2.815, 7.712], [6.574, 6.911, 11.704], [1.647, 5.913, 11.117], [9.446, 5.506, 13.17], [6.513, 7.448, 10.195], [1.737, 2.535, 6.313], [1.404, 1.349, 7.389], [3.181, 6.99, 6.892], [0.609, 6.501, 10.066], [0.522, 5.616, 8.721], [4.098, 9.515, 7.513], [8.746, 0.634, 12.093], [3.792, 3.229, 12.159], [2.936, 9.624, 8.665], [5.341, 8.984, 8.403], [10.031, 4.957, 6.343], [1.113, 3.409, 11.663], [1.696, 6.51, 6.491], [0.936, 1.873, 11.381], [3.39, 8.1, 10.933], [3.065, 6.26, 15.924], [3.284, 7.019, 8.527], [5.412, 4.876, 8.398], [3.743, 1.57, 12.324], [0.572, 1.602, 9.85], [6.396, 5.328, 11.635], [1.871, 3.975, 7.082], [7.512, 1.662, 11.78], [6.883, 3.196, 6.118], [3.316, 7.704, 15.125], [5.74, 3.734, 15.409], [3.531, 8.483, 6.391], [2.103, 8.635, 15.674], [0.426, 2.668, 5.357], [3.804, 7.279, 12.249], [5.512, 3.273, 8.512], [0.095, 1.511, 8.345], [9.676, 6.674, 10.8], [7.892, 7.453, 12.479], [3.782, 5.62, 12.354], [11.044, 10.584, 14.422], [6.562, 4.777, 5.988], [4.985, 0.904, 11.495], [8.45, 10.422, 13.535], [8.329, 10.292, 9.272], [9.449, 0.382, 8.247], [4.343, 6.039, 6.312], [8.344, 2.953, 5.51], [6.29, 1.477, 10.715], [5.714, 2.866, 10.067], [5.353, 7.617, 12.516], [0.892, 5.282, 7.183], [4.426, 1.811, 6.27], [4.299, 2.592, 7.694], [5.72, 2.302, 5.422], [8.213, 2.522, 23.216], [1.283, 3.828, 19.513], [2.96, 1.378, 23.635], [0.958, 8.65, 19.33], [4.713, 2.529, 23.216], [6.324, 10.134, 20.084], [2.182, 4.45, 15.745], [2.958, 6.632, 23.643], [1.21, 3.782, 21.637], [9.96, 9.072, 23.585], [6.327, 4.968, 16.242], [2.881, 7.817, 19.548], [2.572, 0.961, 18.43], [6.465, 1.378, 23.639], [1.779, 2.338, 15.595], [6.542, 7.573, 19.614], [3.0, 2.554, 19.601], [6.165, 0.944, 17.422], [10.042, 4.76, 20.024], [1.208, 6.307, 21.829], [4.708, 7.782, 23.213], [2.996, 6.303, 18.207], [9.961, 10.44, 22.106], [4.74, 3.571, 19.593], [7.95, 9.023, 19.566], [6.622, 4.718, 19.843], [6.399, 5.922, 18.005], [4.776, 7.311, 17.85], [9.958, 6.63, 23.646], [1.21, 2.525, 23.216], [6.462, 10.443, 22.11], [0.847, 2.14, 18.501], [6.46, 6.634, 23.642], [7.392, 7.518, 17.003], [9.48, 1.063, 16.19], [3.153, 10.293, 19.887], [8.213, 1.057, 21.818], [6.46, 3.82, 23.59], [9.961, 3.817, 23.598], [2.96, 10.446, 22.107], [2.957, 9.073, 23.579], [1.21, 9.033, 21.626], [8.211, 7.779, 23.215], [1.21, 1.06, 21.82], [9.96, 5.189, 22.124], [8.22, 3.78, 21.637], [6.457, 9.074, 23.585], [3.854, 1.17, 13.875], [4.711, 9.034, 21.627], [10.449, 5.555, 15.718], [9.514, 6.813, 17.178], [7.949, 10.423, 18.04], [8.655, 2.571, 18.905], [9.646, 1.04, 18.319], [5.731, 2.091, 18.904], [8.215, 9.029, 21.629], [4.709, 6.306, 21.83], [3.895, 1.121, 16.936], [4.714, 1.06, 21.823], [6.46, 5.194, 22.121], [2.962, 3.819, 23.59], [4.566, 4.858, 18.14], [1.797, 4.578, 17.681], [2.845, 5.12, 19.997], [1.209, 7.781, 23.212], [5.275, 9.658, 17.761], [4.8, 8.739, 19.512], [9.959, 1.373, 23.636], [9.846, 10.245, 19.969], [8.212, 6.306, 21.829], [2.958, 5.192, 22.119], [4.712, 3.782, 21.634], [0.66, 8.846, 14.551], [6.866, 9.936, 15.768], [9.533, 7.89, 18.943], [1.484, 4.812, 13.847], [8.565, 10.111, 15.308], [2.242, 4.617, 12.111], [5.16, 4.42, 12.408], [5.908, 3.871, 13.843], [5.948, 8.518, 16.526], [1.042, 7.112, 17.919], [4.806, 8.167, 15.29], [10.169, 1.369, 12.282], [3.489, 1.825, 15.395], [6.24, 2.295, 15.978], [4.019, 3.571, 15.559], [10.699, 1.733, 15.012], [8.441, 5.382, 18.106], [8.394, 4.172, 19.568], [9.649, 8.577, 15.729], [1.071, 10.117, 18.03], [2.892, 7.694, 13.539]]}, "run_times": ["melt and quench of 2 cells with the learned potential PET-MAD, 64 runs (165 atoms): 2,324 to 6,083 s each on 4 vCPUs (AMD EPYC, Intel Xeon).", "r²SCAN relaxation, 128 runs (165 atoms): 109 to 715 s each on 16 vCPUs (AMD EPYC, Intel Xeon).", "HSE06 single point, 4 runs (165 atoms): 461 to 932 s each on 16 vCPUs (AMD EPYC, Intel Xeon)."]}